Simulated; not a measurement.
{"formula": "Sr3(BO3)P", "space_group": "P6_3/mmc", "property": "surface energy and band edges", "of": {"face": "(1 0 -1 1)", "termination": "half a plane of P, with Sr at 0.28 Å beneath it as cut"}, "method": {"name": "r²SCAN on a slab, with HSE06 for the band edges that are marked so", "program": "dft", "known_error": "In our tests on ten faces, ionisation energies were on average 0.4 eV off in HSE06 and 0.8 in r²SCAN, and up to 1.1 and 1.7 too low (MgO), and seven faces' affinities 0.3 and 0.4 eV off on average, and up to 0.9 and 1.2; the surface energy is untested."}, "notes": ["The band edges are the crystal's own, and leave out the face's states in the gap.", "The cut leaves half of one plane on each side, and a face that ends in a whole plane can have very different values.", "The cut breaks 14.0 Sr–O (2.52 to 2.63 Å) and 8.4 Sr–P (3.19 to 3.30 Å) bonds per nm², for the two new faces together.", "The slab is bare and stoichiometric. A learned potential (PET-OMat) chose its cut and starting positions, from which r²SCAN relaxed it, with its middle held. A reconstruction may have been missed.", "The remaining notes are on the crystal's structure and ground state.", "The gap in r²SCAN is typically 20 to 30% too narrow, by our tests."], "caution": "Some of these results are doubtful; see the notes after them.", "structure": {"cell": {"a": 5.262, "c": 12.742}, "sites": [["Sr", "2b", 0, 0, 0.25], ["Sr", "4f", "1/3", "2/3", 0.6009], ["B", "2c", "1/3", "2/3", 0.25], ["P", "2a", 0, 0, 0], ["O", "6h", 0.4845, 0.969, 0.25]], "relaxed_in": "r²SCAN", "starting_structure": "a measured one from the Crystallography Open Database", "slab": {"atoms": 160, "thickness_A": 21.5, "surface_cell": {"a": 10.52, "b": 13.79, "gamma": 79.0}}}, "values": {"surface_energy_J_per_m2": 1.04, "ionisation_energy_eV": 2.96, "electron_affinity_eV": 0.39, "ionisation_energy_hse06_eV": 3.26, "electron_affinity_hse06_eV": 0.34, "gap_at_face_eV": 0.77, "filled_surface_states_above_valence_top_eV": 0.54, "empty_surface_states_below_conduction_bottom_eV": 1.25, "tensile_surface_stress_averaged_over_directions_N_per_m": 1.2, "outer_atoms_move_out_from_slab_middle_A": {"P": -0.34}}, "ground_state": {"method": "r²SCAN", "program": "dft", "energy_above_hull_meV_per_atom": 0, "magnetic_order": "none"}, "notes_on_the_results": {"notes": ["Relaxing moves O atoms by up to 2.1 Å, so the values are of a face that has rearranged, and may no longer end as it was cut.", "Another cut of this face, which the learned potential puts about as low or lower, wasn't calculated to the end or failed a check."]}, "run_times": {"this_property": ["The learned potential PET-OMat, first guess at the structure, which DFT may not use (16 atoms): 10 s on 4 vCPUs (AMD EPYC).", "The learned potential PET-OMat, screening and relaxations of candidate slabs, 4 runs (at most 128 atoms): from 54 s (1 face) to 17 min (13 faces) on 16 vCPUs (AMD EPYC), summing to 25 min.", "r²SCAN relaxation in a fixed cell, 6 runs (cell with vacuum): from 22 s (32 atoms, 8 k-points, 6 steps) to 3.8 min (144 atoms, 2 k-points, 12 steps) on 16 vCPUs (AMD EPYC), summing to 11 min.", "r²SCAN single point, 18 runs: from 11 s (16 atoms, 726 k-points) to 4.9 min (80 atoms, 44 k-points, cell with vacuum) on 16 vCPUs (AMD EPYC), summing to 24 min.", "r²SCAN single point, 6 runs: from 10 s (16 atoms, 32 k-points) to 45 s (32 atoms, 8 k-points, cell with vacuum) on 4 vCPUs (AMD EPYC), summing to 2.7 min.", "r²SCAN single point with band energies, 3 runs (cell with vacuum): from 72 s (64 atoms, 24 k-points, bands at 18 k-points) to 7.0 min (160 atoms, 9 k-points, bands at 14 k-points) on 16 vCPUs (AMD EPYC), summing to 12 min.", "r²SCAN single point with band energies, 2 runs (16 atoms, bands at 1 k-point): 11 s (32 k-points) and 12 s (50 k-points) on 4 vCPUs (AMD EPYC).", "HSE06 single point with band energies (16 atoms, 50 k-points, bands at 2 k-points): 19 s on 16 vCPUs (AMD EPYC).", "HSE06 single point, 2 runs (96 atoms, cell with vacuum): 44 min (4 k-points) and 85 min (2 k-points) on 32 vCPUs (AMD EPYC).", "HSE06 single point (32 atoms, 8 k-points, cell with vacuum): 7.6 min on 16 vCPUs (AMD EPYC).", "Together these used 90 vCPU-hours.", "These runs were for 6 cuts of its faces together."]}}